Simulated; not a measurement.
{"step": "COOH* → CO* + OH*", "face": "Mo(321)", "about": "Part of a network of reactions for the thermal atomic layer deposition of Mo on itself. The slab was cut from the crystal at rev-vdW-DF2's lattice (a = 3.149 Å), and is 8.2 Å thick, with its lowest 45% of atoms held. It has narrow (110) terraces, between close-packed steps. In rev-vdW-DF2's tests of this slab with Cl, CO and an adatom, a finer k-mesh than the energies' moved an energy of adsorption by up to 0.02 eV (0.9%), a wider cell (where the site was the same) by 0.010 eV (0.5%), and more held layers by 0.007 eV (0.4%), where the percentages are of those energies' mean size.", "method": "Plane-wave PAW DFT in our DFT code. rev-vdW-DF2 made the structures and vibrations, from starts that learned potentials proposed, and r²SCAN+rVV10, optB88-vdW and RPBE are single points on those structures. optB88-vdW is close kin to rev-vdW-DF2, so their agreement shows little, and RPBE has no dispersion, so it binds large fragments too weakly. A star marks what is adsorbed. Each fragment is alone in its cell on a clean face, where a film that grows is crowded and rough. Energies are electronic, with no zero-point energy unless they say so. The slab is Mo66, with its lowest 30 atoms held, in a cell of 1.11 nm² by 25 Å, with a dipole correction. Its k-mesh is 2×2 shifted for structures and 3×3 for energies, which are extrapolated from a Gaussian smearing of 0.2 eV. Each energy had a search for lower electronic states. rev-vdW-DF2's also tested for a magnet, and the other methods have spin only where it found one. Wavenumbers are with the slab held still, so by the reduced mass the stretch of a bond to one of its atoms is too low, by up to about half where that atom is much the lighter. Reactants and products are each at their lowest found, and apart, from runs that aren't among those timed here. Atoms count as bonded within 1.22 times the sum of their covalent radii plus 0.1 Å, and hollows of different stacking aren't told apart.", "search": "The learned potential PET-MAD began 18 scans and 40 guesses with the bonds half made, and refined the lowest, which it also tried at 24 other places. Another learned potential climbed from 32 copies of the lowest tops. DFT tried 3 of the lowest paths, and a lower one may exist. Moves between sites and conformers are taken to be faster than the step. One calculator jumped between all these structures, which is the likely cause of any warning on its trajectory's energy.", "known_errors": ["Against 15 barriers of small molecules on Ru, Rh, Ir and NiAl, derived from measurements (three are those of functionals that match molecular beams, one of them RPBE), the mean absolute error was 0.41 eV (46% of the mean size) in rev-vdW-DF2, 0.50 (55%) in r²SCAN+rVV10, 0.35 (39%) in optB88-vdW and 0.16 (18%) in RPBE. On average rev-vdW-DF2 put the 7 from the gas 0.56 eV (77%) too low, the 5 splittings on the surface 0.29 eV (31%) too low and the 3 recombinations 0.28 eV (22%) too high. In rev-vdW-DF2, 29 differences between them of over 0.2 eV (0.87 on average) were 58% off, and 86% had the right sign. So rev-vdW-DF2 missed our pass mark (0.2 eV and 25%, with differences under 50% off and 85% right in sign). RPBE met it. Trends between faces are barely tested. No measured case had a halogen, a precursor or a large ligand, or was on Mo or a silicide.", "A random 162 steps were searched again on PET-MAD alone, about three times as hard and from another seed. In rev-vdW-DF2 its top was over 0.1 eV lower (about 14% of a typical barrier) in 24, and that much higher in 11. Only 10 of the lower ones were converged saddles that lead to the products, and those were at most 0.5 eV lower.", "As a test of the program alone, VASP made r²SCAN+rVV10 single points on the same structures for 1099 steps of smaller fragments without spin. Its barriers differed from our DFT code's by a mean 0.004 eV (0.6% of their mean size), and by at most 0.03."], "outcome": "The top is a saddle that was converged on DFT's forces, with a negative curvature along its mode. DFT relaxations from its two sides gave the structures before and after it. Those could stop at 0.05 eV/Å, so either may be a shelf and no true minimum.", "top_above_the_reactants_eV": {"rev-vdW-DF2": 0.47, "r²SCAN+rVV10": 0.5, "optB88-vdW": 0.47, "RPBE": 0.75, "range": "0.28 eV, 51% of their mean size (0.03 eV without RPBE)"}, "reaction_energy_eV": {"rev-vdW-DF2": -1.65, "r²SCAN+rVV10": -1.75, "optB88-vdW": -1.66, "RPBE": -1.54, "range": "0.21 eV, 13% of their mean size (0.10 eV without RPBE)", "signs": "agree"}, "rates": {"about": "By transition-state theory, at kT/h over the highest in free energy of the top and the two sides, with no tunnelling, diffusion or count of equivalent paths. Where two fragments meet, a constant is per site, and is to be multiplied by both coverages. The adsorbate's atoms vibrate harmonically on a rigid slab, with imaginary modes and those under 50 cm⁻¹ raised to that, which understates the entropy of what is loosely bound.", "°C": [200, 300, 400], "forward": {"rev-vdW-DF2_zero_point_change_to_the_top_eV": -0.09, "rev-vdW-DF2_prefactor_over_the_top_at_300_°C_per_s": "4.9e+12", "log10_rate_constant_per_s": {"rev-vdW-DF2": [8.5, 9.3, 9.9], "r²SCAN+rVV10": [8.2, 9.1, 9.7], "optB88-vdW": [8.6, 9.4, 9.9], "RPBE": [5.5, 6.8, 7.8], "range": [3.1, 2.6, 2.1], "range_without_RPBE": [0.4, 0.3, 0.2]}}, "backward": {"rev-vdW-DF2_zero_point_change_to_the_top_eV": 0.01, "rev-vdW-DF2_prefactor_over_the_top_at_300_°C_per_s": "2.6e+12", "log10_rate_constant_per_s": {"rev-vdW-DF2": [-10.3, -6.3, -3.5], "r²SCAN+rVV10": [-11.6, -7.4, -4.5], "optB88-vdW": [-10.4, -6.4, -3.6], "RPBE": [-12.1, -7.9, -4.8], "range": [1.8, 1.6, 1.3], "range_without_RPBE": [1.3, 1.1, 1.0]}}}, "in_rev-vdW-DF2": {"apart": {"COOH*": "O to 2 Mo; C to 2 Mo", "CO*": "C to 4 Mo; O to 1 Mo", "OH*": "O to 2 Mo"}, "along_the_path": {"before": {"eV_against_the_top_on_the_structures_mesh": -0.12, "parting_C2–O3_Å": 1.45, "bonded": "O to 2 Mo; C to 2 Mo; O to 1 Mo"}, "top": {"eV_against_the_top_on_the_structures_mesh": 0.0, "parting_C2–O3_Å": 1.64, "bonded": "O to 2 Mo (×2); C to 3 Mo"}, "after": {"eV_against_the_top_on_the_structures_mesh": -1.76, "parting_C2–O3_Å": 2.97, "bonded": "C to 3 Mo; O to 2 Mo"}}, "at_the_top": {"bonds_to_the_slab_Å": {"O1–Mo(s)": [2.32, 2.35], "C2–Mo(s)": [2.04, 2.47, 2.58], "O3–Mo(s)": [2.28, 2.42]}, "own_bonds_Å": {"O1–C2": 1.29, "C2–O3": 1.64, "O3–H4": 0.98}, "bader_charge_e": -1.19, "bader_charges_e": {"O1": -1.16, "C2": 0.47, "O3": -1.07, "H4": 0.57}, "work_function_eV": {"clean": 4.45, "with_it": 4.09}, "d_band_centre_of_the_bonded_atoms_when_clean_eV": -0.19, "largest_move_of_a_slab_atom_Å": 0.12, "wavenumbers_cm-1": "333i 137 172 187 303 338 397 515 583 894 1272 3502", "structure_Å": "O1 0.00 0.00 1.06; C2 -0.70 -0.85 0.39; O3 -1.49 -1.87 1.40; H4 -1.24 -1.73 2.34; Mo(s) 1.50 -0.48 -0.68; Mo(s) -0.44 1.51 -0.64; Mo(s) -1.44 -0.97 -1.51; Mo(s) -3.51 -1.77 0.06; Mo(s) -1.39 -3.68 0.01"}}, "run_times": ["a search for a fragment's poses with the learned potential PET-MAD (70 atoms): 281 s on 16 vCPUs (AMD EPYC).", "a search for a step's saddles with the learned potential PET-MAD (70 atoms): 563 s on 16 vCPUs (AMD EPYC).", "rev-vdW-DF2 search for a saddle and its ends in our DFT code, with the learned potential PET-MAD choosing the steps (70 atoms): 772 s on 16 vCPUs (AMD EPYC).", "rev-vdW-DF2 relaxation of a slab in our DFT code (66 atoms): 29 s on 16 vCPUs (AMD EPYC).", "rev-vdW-DF2 single point on a slab in our DFT code, with a search for lower electronic states, 3 runs (66 to 70 atoms): 16 to 409 s each on 16 vCPUs (AMD EPYC).", "r²SCAN+rVV10 single point on a slab in our DFT code, with a search for lower electronic states, 2 runs (66 to 70 atoms): 117 to 302 s each on 16 vCPUs (AMD EPYC, Intel Xeon).", "optB88-vdW single point on a slab in our DFT code, with a search for lower electronic states, 2 runs (66 to 70 atoms): 36 to 64 s each on 16 vCPUs (AMD EPYC).", "RPBE single point on a slab in our DFT code, with a search for lower electronic states, 2 runs (66 to 70 atoms): 34 to 42 s each on 16 vCPUs (AMD EPYC).", "searches for saddles and their ends with a learned potential, and not DFT (70 atoms): 9 s on one shared H100.", "rev-vdW-DF2 force constants of an adsorbate by finite differences in our DFT code (70 atoms): 1,304 s on 16 vCPUs (Intel Xeon)."]}